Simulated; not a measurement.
{"formula": "GaAlP2", "space_group": "R3m", "property": "point defect", "of": {"defect": "Mg on Al's site"}, "method": {"name": "HSE06 supercell at one k-point, with the atoms held where r²SCAN left them after a search in PBEsol, and corrected for its size", "program": "VASP 6.6.1, with our DFT code for the band gap and the permittivities, and pydefect 0.10.1 for the correction", "known_error": "Only two deep acceptors' levels were checked, which were 0.06 and 0.13 eV deeper than measured."}, "notes": ["Charges from +1 to −1 were calculated, in a supercell of 48 atoms whose images lie 10.2 Å apart. There, at one mean-value k-point, away from Γ, VASP relaxed seven defect structures with PBEsol, and then, with r²SCAN, the best at each charge that the defect held. A relaxation stops, often at its first step in the second functional, once it is predicted to gain under 4 meV more in the first or 8 meV in the second, and that gain is counted. One that runs out of steps may have up to 50 meV left. The size correction (after Kumagai and Oba) uses a static permittivity of 10.4 to 10.5 by axis.", "Only the nearest neighbours are listed, so longer bonds may be left out.", "A shallow level's depth isn't the hybrid's own, since the model takes its mass and permittivity from the study in r²SCAN.", "The remaining notes are on the crystal's structure and ground state.", "The gap in r²SCAN is typically 20 to 30% too narrow, by our tests."], "caution": "Some of these results are doubtful; see the notes after them.", "structure": {"cell": {"a": 3.866, "c": 18.936}, "sites": [["Ga", "3a", 0, 0, 0], ["Al", "3a", 0, 0, 0.4997], ["P", "3a", 0, 0, 0.125], ["P", "3a", 0, 0, 0.6249]], "relaxed_in": "r²SCAN", "starting_structure": "a guess, made by putting other elements into another crystal's structure, and relaxing or resizing it with learned potentials"}, "values": {"host_band_gap_eV": 2.26, "stable_charges": [0, -1], "transition_levels": [{"charges": "0/-1", "above_valence_band_eV": 0.07, "below_conduction_band_eV": 2.19, "kind": "shallow acceptor"}]}, "ground_state": {"method": "r²SCAN", "program": "our DFT code", "energy_above_hull_meV_per_atom": 3, "magnetic_order": "none"}, "notes_on_the_results": {"notes": ["VASP then ran HSE06 on two of the defect's structures and on the perfect cell, with the atoms held. Those are the states that were stable in r²SCAN or might become so, and the hybrid hasn't tested any other charge. The valence-band top is the perfect cell's highest level, moved by r²SCAN's step from its k-point to the true top, and the gap of 2.3 eV is HSE06's by our DFT code.", "As the Fermi level rises through the gap, the defect's charge goes from 0 to −1. (0/−1) is shallow: no deeper state of its hole was found, and a hydrogen-like model with a calculated band mass of 0.55 free-electron masses binds it by roughly 0.069 eV. No positive state was found to be stable in the gap.", "Counting from the valence-band top, the study from r²SCAN's energies, in the same gap, has (0/−1) shallow, about 0.069 eV from the valence-band top by a hydrogen-like model.", "At a charge of −1, it has 4 P at 2.46 Å, where Al had 4 P at 2.37 Å.", "In HSE06 some of the charge is in a band at a charge of 0, so that state is left out.", "These further numbers aren't settled. A state at a charge of 0 isn't counted, since some of the charge is in a band. If it is counted, then by HSE06's own states, at 0 and −1, (0/−1) lies 0.29 eV above the valence-band top. The energy of so spread a hole depends on the cell. At its one k-point, the perfect crystal's highest filled level lies 0.10 eV below the valence-band top, and the hole gains up to 0.13 eV by exchange with itself."]}, "run_times": {"this_property": ["Our DFT code, r²SCAN single point (4 atoms, 108 k-points): 4 s on 4 vCPUs (AMD EPYC).", "Our DFT code, HSE06 single point with band energies (4 atoms, 108 k-points, bands at 1 k-point): 13 s on 16 vCPUs (AMD EPYC).", "Our DFT code, r²SCAN single point with band energies (4 atoms, 256 k-points, bands at 4 k-points): 3 s on 4 vCPUs (AMD EPYC).", "Our DFT code, r²SCAN DFPT Γ-point phonons, permittivity and Born charges with their ground state (4 atoms, 196 k-points, further k-points of its own for the field's response): 23 s on 4 vCPUs (AMD EPYC).", "pydefect, finite-size charge corrections, 7 runs: 1 to 2 s each on 4 vCPUs (AMD EPYC), summing to 13 s.", "Its runs, timed or not, include those on the perfect crystal, and the semilocal search for the defect's structures."]}}